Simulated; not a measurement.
{"formula": "Rb3KTl4Cl8", "space_group": "R-3m", "property": "orbital make-up of the electronic states", "method": {"name": "r²SCAN+rVV10, with Löwdin's projections of the states", "program": "our DFT code", "known_error": "In our tests on 61 crystals, our DFT code and VASP agreed within 0.05 eV on a centre and 1 point on a share nine times in ten, but another choice of orbitals often changes a share by 10 to 60% of itself, and typically moves a centre by 0.1 eV, or by 0.3 for an early metal's d and 0.7 for a metal's p."}, "notes": ["Our DFT code projects the states on free atoms' orbitals, made orthogonal by Löwdin's method, and our own script averages over energy, so counts and shares are approximate.", "A shell's centre is the mean energy of the middle 80% of its filled states, over all its element's atoms, and its marks are the means around their 10% and 90% points. Its count includes its share of the bonds, so a formally empty shell has one too.", "Energies are from the valence-band top, and states are counted down to −17 eV. A shell may have gaps between its marks, so its centre is a mean and needn't be a level. Weight in a distant band can pull a mark far out, and the centre too.", "The shares of the highest filled and the lowest empty state are means over any states that are degenerate with them. Those within 0.3 eV can differ, since a flatter band nearby can outweigh that state.", "The rest of the states lies in shells that aren't named, such as most elements' outer s, or in no orbital, as between the atoms. Most metals' empty p shells aren't projected on, so their neighbours' counts and shares take in part of that weight.", "These states are calculated without spin–orbit coupling, which would split Rb 4p and Tl 6p.", "The remaining notes are on the crystal's structure and ground state.", "Without spin–orbit coupling, the gap in r²SCAN+rVV10 of a halide of Tl or Pb is typically about 10% too narrow.", "With spin–orbit coupling a gap in r²SCAN+rVV10 is usually too narrow, so it needn't be nearer the real one than the gap without."], "structure": {"cell": {"a": 9.075, "c": 22.265}, "sites": [["Rb", "9d", 0.5, 0, 0.5], ["K", "3b", 0, 0, 0.5], ["Tl", "3a", 0, 0, 0], ["Tl", "9e", 0.5, 0, 0], ["Cl", "6c", 0, 0, 0.2513], ["Cl", "18h", 0.1637, 0.8363, 0.5831]], "relaxed_in": "r²SCAN+rVV10", "starting_structure": "a calculated one from the Alexandria database"}, "values": {"filled_shells": {"Rb 4p": {"electrons_per_atom": 6.0, "centre_eV": -9.04, "lower_mark_eV": -9.1, "upper_mark_eV": -9.0}, "K 3p": {"electrons_per_atom": 6.0, "centre_eV": -11.9, "lower_mark_eV": -11.9, "upper_mark_eV": -11.9}, "Tl 6s": {"electrons_per_atom": 1.9, "centre_eV": -2.92, "lower_mark_eV": -4.0, "upper_mark_eV": -0.1}, "Tl 6p": {"electrons_per_atom": 0.7, "centre_eV": null, "lower_mark_eV": null, "upper_mark_eV": -1.5}, "Cl 3p": {"electrons_per_atom": 5.6, "centre_eV": -1.43, "lower_mark_eV": -2.4, "upper_mark_eV": -0.5}}, "shares_within_0.3_eV_of_the_valence_band_top_percent": {"Cl 3p": 67, "Tl 6s": 31, "the rest": 2}, "shares_within_0.3_eV_of_the_conduction_band_bottom_percent": {"Tl 6p": 65, "Cl 3p": 2, "the rest": 33}, "shares_of_the_highest_filled_state_percent": {"Cl 3p": 67, "Tl 6s": 31, "the rest": 2}, "shares_of_the_lowest_empty_state_percent": {"Tl 6p": 62, "the rest": 37}}, "ground_state": {"method": "r²SCAN+rVV10", "program": "our DFT code", "energy_above_hull_meV_per_atom": 26, "magnetic_order": "none"}, "notes_on_the_results": {"notes": ["Part of Tl 6p lies far down, among the s bands, which pull its lower mark down to −13.7 eV, and can pull its centre too, which comes out at −3.91 eV, so neither is given as a value.", "The highest energy at which Rb 4p holds most of the states is −8.96 eV, and the next band begins 4.85 eV above that. The highest energy at which K 3p holds most of the states is −11.86 eV, and the next band begins 2.20 eV above that."]}, "run_times": {"this_property": ["Our DFT code, r²SCAN+rVV10 single point with density of states (16 atoms, 4×4×4 k-mesh, 8×8×8 k-mesh for the density of states): 40 s on 16 vCPUs (Intel Xeon)."]}}